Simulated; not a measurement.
{"formula": "C4H3BF2LiNO4", "space_group": "Pnma", "property": "band gap under pressure", "method": {"name": "r²SCAN+rVV10, from cells of slightly less and more volume with the shape and atoms relaxed, at 0 K", "program": "dft", "known_error": "In our tests of r²SCAN on nine mostly stiff crystals without moments, the gap's dE/d ln V was on average 1.0 eV from the measured one and its dE/dP 7 meV per GPa, though a soft crystal's error per GPa can be many times that."}, "notes": ["Its molecules, chains or layers are only weakly bound to one another, so the modulus, and any slope per GPa, is rough.", "The remaining notes are on the crystal's structure and ground state.", "The gap in r²SCAN+rVV10 is typically 20 to 30% too narrow, by our tests."], "caution": "Some of these results are doubtful; see the notes after them.", "structure": {"cell": {"a": 7.944, "b": 6.077, "c": 14.473}, "sites": [["Li", "4c", 0.0383, 0.25, 0.0291], ["B", "4c", 0.0824, 0.25, 0.6923], ["C", "4c", 0.1027, 0.25, 0.4158], ["C", "4c", 0.4224, 0.25, 0.0755], ["C", "8d", 0.0653, 0.1246, 0.8413], ["O", "8d", 0.0558, 0.0181, 0.9124], ["O", "8d", 0.0759, 0.0541, 0.7573], ["N", "4c", 0.2785, 0.25, 0.0664], ["H", "4c", 0.1378, 0.25, 0.3429], ["H", "8d", 0.1538, 0.1037, 0.4491], ["F", "4c", 0.2298, 0.25, 0.6436], ["F", "4c", 0.4426, 0.25, 0.8635]], "relaxed_in": "r²SCAN+rVV10", "starting_structure": "a measured one from the Crystallography Open Database"}, "values": {"gap_slope_with_pressure_meV_per_GPa": -17.7, "gap_slope_with_log_volume_eV": 0.29, "least_direct_gap_slope_with_log_volume_eV": 0.5, "hydrostatic_bulk_modulus_GPa": 16.4}, "ground_state": {"method": "r²SCAN+rVV10", "program": "dft", "energy_above_hull_meV_per_atom": 183, "band_gap_eV": 4.32, "magnetic_order": "none"}, "notes_on_the_results": {"notes": ["With 2% less and more volume (steps of 0.02 in ln V), and the shape and atoms relaxed, the pressure changes by +0.36 and −0.30 GPa, which is a bulk modulus of 16.4 GPa. Each 1% of volume changes a by 0.27%, b by 0.23% and c by 0.50%.", "The r²SCAN+rVV10 gap changes by −6 meV when squeezed and by +5 meV when stretched, so dE/d ln V is 0.29 eV and dE/dP is −17.7 meV per GPa.", "The least direct gap changes by −11 meV when squeezed and by +9 meV when stretched, so its dE/d ln V is 0.50 eV and its dE/dP is −30.7 meV per GPa.", "A slope of under 1 eV in the volume is within the method's error, so even its sign is unsure.", "The remaining notes are on the crystal's structure and ground state.", "Its volume ends 5% smaller than in the measured structure from which it began. The calculation leaves out thermal and zero-point expansion."]}, "run_times": {"this_property": ["r²SCAN+rVV10 relaxation in a fixed cell, 8 runs (64 atoms, 60 k-points): from 14 s (1 step) to 1.7 min (8 steps) on 16 vCPUs, summing to 7.2 min.", "r²SCAN+rVV10 single point with band energies, 3 runs (64 atoms, 18 k-points): from 15 s (bands at 28 k-points) to 34 s (bands at 38 k-points) on 16 vCPUs (Intel Xeon), summing to 82 s.", "Together these used 2.3 vCPU-hours."]}}